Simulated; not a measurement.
{"material": "amorphous B₀.₆Zn₀.₄O₁.₃ on 4H-SiC", "family": "amorphous insulators on GaN and silicon carbide", "design": {"channel": "4H-SiC", "host": "B", "guest": "Zn", "share": 0.4, "nitrogen": 0}, "what": "one cell of amorphous B₀.₆Zn₀.₄O₁.₃", "formula": "Zn24B36O78", "method": "Quenched from the melt with the learned potential PET-MAD, which also gave the vibrations, and relaxed with its cell in r²SCAN (our DFT code). The gap with vibrations is from one snapshot, so its difference from the gap at rest is noisy. A gap is at Γ. It passes over one filled level for every 20 anions, and up to as many empty ones that are spread over fewer than ten atoms. The optical permittivity is from r²SCAN in VASP.", "check_against_measurements": {"summary": "Barriers for holes were compared with 18 photoemission values from three groups, mostly of simple oxides on GaN. A change of insulator within one group's values was 0.63 eV off, against 1.03 eV for predicting no change, but among the metal oxides alone it was hardly better than predicting no change. Barriers for electrons failed the same check (1.6 eV off, no better than no change), and oxynitrides, the interface's own dipole and the other properties are unchecked.", "properties": {"barrier for holes": {"bar": "missed, with an error in a change of 0.63 eV, where 0.5 was allowed and predicting no change gives 1.03", "least_change_taken_as_resolved": "0.65 eV"}}, "failed": {"barrier for electrons": "an error in a change of 1.63 eV, against a bar of 0.50 and 1.60 for predicting no change"}}, "known_limit": "Against 12 measured cases on GaN and SiC, ten of this method's conduction edges were within about 0.8 eV, as often high as low. MgO's was about 3 eV too low, and that of an oxide of Al and Ti 1.5 eV too high. So a change in the barrier for electrons between insulators was no better than predicting none.", "caveats": ["By our own rule, a cell is partly crystallised if its cations' strongest Bragg peak is over half a perfect crystal's. Glassy ones have 0.15 to 0.4 of it, and some lie between.", "The hybrid's gaps of these glasses can miss those of real films by about 2 eV either way. Silica's is 9.9 eV against a measured 8.9 (Afanas'ev and Stesmans, 2000), and MgO's barriers on GaN are 2.3 eV for holes and 0.1 for electrons, against a measured 1.2 and 2.8 (Supardan and colleagues, 2019)."], "quench_ps": 15.3, "partly_crystallised": false, "density_g_cm3": 3.132, "optical_permittivity_zz": 2.604, "gap_ev": {"r2scan": 3.678, "hse06": 4.961, "dielectric_dependent_pbe0": 7.106, "dielectric_dependent_pbe0_with_vibrations": 6.809}, "cations": {"B": {"anions_around": 3.083, "median_bond_angstrom": 1.371}, "Zn": {"anions_around": 4.208, "median_bond_angstrom": 1.994}}, "largest_force_left_ev_angstrom": 0.041, "structure_from_learned_potential": {"lattice_angstrom": [[11.982, 0.0, 0.0], [0.0, 11.982, 0.0], [0.0, 0.0, 11.982]], "sites_fractional": [["O", 0.0342, 0.2045, 0.3751], ["B", 0.4527, 0.0351, 0.3509], ["B", 0.5228, 0.1685, 0.6425], ["B", 0.2885, 0.7335, 0.5708], ["O", 0.8176, 0.4185, 0.6053], ["O", 0.024, 0.0404, 0.7512], ["B", 0.0594, 0.5758, 0.2318], ["B", 0.405, 0.9659, 0.1581], ["O", 0.5785, 0.5587, 0.9823], ["Zn", 0.9547, 0.1228, 0.6206], ["O", 0.4453, 0.7079, 0.0036], ["O", 0.9158, 0.4852, 0.0436], ["Zn", 0.6032, 0.503, 0.8077], ["B", 0.1026, 0.7928, 0.7778], ["O", 0.318, 0.729, 0.6831], ["B", 0.4944, 0.6225, 0.9421], ["O", 0.224, 0.2282, 0.5968], ["Zn", 0.6091, 0.2025, 0.3012], ["O", 0.2937, 0.8391, 0.526], ["B", 0.3111, 0.1706, 0.6425], ["O", 0.7889, 0.2359, 0.9529], ["O", 0.6978, 0.1517, 0.1722], ["O", 0.1616, 0.5528, 0.9712], ["B", 0.6191, 0.4131, 0.2727], ["O", 0.6327, 0.3544, 0.3715], ["Zn", 0.9643, 0.4379, 0.5384], ["O", 0.9508, 0.0589, 0.4831], ["B", 0.5754, 0.337, 0.0838], ["Zn", 0.3073, 0.843, 0.9717], ["B", 0.8108, 0.0154, 0.3099], ["Zn", 0.7839, 0.5348, 0.3646], ["B", 0.7334, 0.4944, 0.5909], ["O", 0.9696, 0.722, 0.4076], ["O", 0.967, 0.9169, 0.9017], ["O", 0.3934, 0.684, 0.1936], ["O", 0.0167, 0.5892, 0.5888], ["O", 0.7243, 0.9907, 0.0604], ["O", 0.1213, 0.2108, 0.8624], ["O", 0.4273, 0.1457, 0.9006], ["Zn", 0.6513, 0.7497, 0.5542], ["B", 0.4942, 0.1734, 0.9831], ["O", 0.2528, 0.6421, 0.5141], ["O", 0.4692, 0.6263, 0.3662], ["Zn", 0.1705, 0.0583, 0.8136], ["Zn", 0.88, 0.7797, 0.9499], ["Zn", 0.8906, 0.6847, 0.5512], ["O", 0.81, 0.6548, 0.0371], ["B", 0.8021, 0.942, 0.1259], ["B", 0.9663, 0.4253, 0.1255], ["O", 0.1973, 0.8584, 0.7736], ["O", 0.6568, 0.0033, 0.5593], ["Zn", 0.7436, 0.3032, 0.6986], ["B", 0.2654, 0.0746, 0.034], ["O", 0.5027, 0.1281, 0.3827], ["O", 0.5693, 0.8617, 0.668], ["O", 0.9406, 0.0886, 0.0057], ["B", 0.8118, 0.8474, 0.7153], ["B", 0.4794, 0.5966, 0.4797], ["B", 0.9087, 0.599, 0.0288], ["O", 0.6322, 0.4654, 0.635], ["B", 0.6568, 0.0813, 0.091], ["Zn", 0.9853, 0.336, 0.3183], ["B", 0.1526, 0.3076, 0.5569], ["O", 0.9665, 0.6429, 0.2235], ["B", 0.6796, 0.9617, 0.457], ["O", 0.6772, 0.3655, 0.0428], ["O", 0.0548, 0.4701, 0.1867], ["O", 0.5819, 0.7466, 0.1542], ["B", 0.7171, 0.3234, 0.9408], ["O", 0.2932, 0.0811, 0.7089], ["O", 0.8858, 0.2234, 0.7281], ["B", 0.941, 0.978, 0.994], ["O", 0.3693, 0.8004, 0.3467], ["O", 0.4613, 0.6028, 0.8341], ["B", 0.9671, 0.1165, 0.3886], ["B", 0.47, 0.7512, 0.1136], ["O", 0.4505, 0.4859, 0.5003], ["B", 0.5848, 0.968, 0.64], ["B", 0.7672, 0.6679, 0.7829], ["O", 0.4981, 0.2811, 0.023], ["O", 0.1685, 0.3611, 0.9826], ["O", 0.1079, 0.6901, 0.8288], ["Zn", 0.0051, 0.5768, 0.7511], ["O", 0.9033, 0.0768, 0.2913], ["O", 0.4127, 0.8664, 0.1011], ["O", 0.6487, 0.8574, 0.4239], ["O", 0.9005, 0.9067, 0.0796], ["B", 0.1709, 0.2494, 0.9574], ["O", 0.7985, 0.6969, 0.3083], ["B", 0.9657, 0.9414, 0.7721], ["O", 0.3838, 0.9805, 0.4277], ["O", 0.6842, 0.3639, 0.8407], ["O", 0.0698, 0.4474, 0.8282], ["O", 0.926, 0.4645, 0.3845], ["Zn", 0.6707, 0.7945, 0.2776], ["B", 0.4117, 0.7032, 0.3076], ["O", 0.8508, 0.5951, 0.7848], ["O", 0.7485, 0.589, 0.5221], ["Zn", 0.8458, 0.2034, 0.1037], ["Zn", 0.8994, 0.1515, 0.8644], ["Zn", 0.4126, 0.0224, 0.807], ["O", 0.6727, 0.5094, 0.2488], ["O", 0.223, 0.1809, 0.0332], ["O", 0.5301, 0.0593, 0.691], ["Zn", 0.1032, 0.6401, 0.4493], ["Zn", 0.5628, 0.3646, 0.5262], ["O", 0.3881, 0.8578, 0.8184], ["O", 0.6603, 0.6492, 0.7571], ["O", 0.5519, 0.3578, 0.1949], ["O", 0.157, 0.6129, 0.2778], ["O", 0.1862, 0.7402, 0.015], ["O", 0.1769, 0.3915, 0.4843], ["Zn", 0.668, 0.6023, 0.1068], ["O", 0.791, 0.7837, 0.8113], ["Zn", 0.2974, 0.4791, 0.5016], ["Zn", 0.2384, 0.6654, 0.146], ["O", 0.9343, 0.3222, 0.158], ["B", 0.3507, 0.8728, 0.433], ["B", 0.912, 0.6938, 0.313], ["O", 0.7974, 0.7998, 0.6133], ["O", 0.0093, 0.8334, 0.7302], ["O", 0.4182, 0.2107, 0.6209], ["Zn", 0.5056, 0.7204, 0.7309], ["O", 0.3302, 0.0466, 0.1266], ["O", 0.7836, 0.926, 0.2378], ["B", 0.1322, 0.453, 0.9246], ["O", 0.4728, 0.9842, 0.2478], ["B", 0.1175, 0.662, 0.9527], ["O", 0.046, 0.3086, 0.601], ["B", 0.303, 0.817, 0.7563], ["O", 0.5096, 0.671, 0.5572], ["O", 0.7361, 0.0379, 0.3912], ["O", 0.2419, 0.9975, 0.9531], ["O", 0.6109, 0.2338, 0.6176], ["O", 0.9963, 0.6658, 0.9899], ["O", 0.5625, 0.0913, 0.0319], ["O", 0.8519, 0.9528, 0.7331], ["Zn", 0.0314, 0.3056, 0.7625]]}, "structure_after_r2scan": {"lattice_angstrom": [[12.06, 0.09, -0.265], [0.09, 11.857, 0.106], [-0.265, 0.106, 11.893]], "sites_fractional": [["O", 0.0202, 0.207, 0.404], ["B", 0.4508, 0.0306, 0.3436], ["B", 0.5211, 0.1682, 0.6467], ["B", 0.2859, 0.7287, 0.5639], ["O", 0.8201, 0.4228, 0.6035], ["O", 0.0205, 0.0392, 0.7671], ["B", 0.0639, 0.5819, 0.2355], ["B", 0.4126, 0.9564, 0.1563], ["O", 0.582, 0.5523, 0.9828], ["Zn", 0.9256, 0.102, 0.6333], ["O", 0.4434, 0.6988, 0.9983], ["O", 0.9211, 0.4816, 0.0491], ["Zn", 0.6079, 0.5001, 0.8086], ["B", 0.1018, 0.7923, 0.7791], ["O", 0.3158, 0.7277, 0.6782], ["B", 0.4947, 0.6143, 0.939], ["O", 0.2238, 0.2307, 0.586], ["Zn", 0.6054, 0.1965, 0.296], ["O", 0.2913, 0.8337, 0.5137], ["B", 0.3092, 0.1713, 0.6378], ["O", 0.815, 0.2436, 0.9633], ["O", 0.698, 0.1492, 0.169], ["O", 0.1627, 0.5526, 0.9823], ["B", 0.6211, 0.4082, 0.2715], ["O", 0.6285, 0.3479, 0.372], ["Zn", 0.9616, 0.4558, 0.5433], ["O", 0.926, 0.0534, 0.4894], ["B", 0.5858, 0.336, 0.0776], ["Zn", 0.3054, 0.8371, 0.9679], ["B", 0.7982, 0.0264, 0.3114], ["Zn", 0.7904, 0.5375, 0.362], ["B", 0.7339, 0.4985, 0.5863], ["O", 0.9638, 0.7344, 0.4008], ["O", 0.9552, 0.9165, 0.9127], ["O", 0.3961, 0.6763, 0.1886], ["O", 0.0128, 0.6087, 0.5931], ["O", 0.735, 0.9897, 0.0587], ["O", 0.1153, 0.2111, 0.8681], ["O", 0.42, 0.1462, 0.8992], ["Zn", 0.6439, 0.746, 0.5524], ["B", 0.4981, 0.1731, 0.9749], ["O", 0.247, 0.6358, 0.5113], ["O", 0.469, 0.6133, 0.3653], ["Zn", 0.1728, 0.0613, 0.81], ["Zn", 0.8731, 0.7793, 0.9501], ["Zn", 0.8861, 0.7014, 0.5434], ["O", 0.8123, 0.6518, 0.0347], ["B", 0.8104, 0.9416, 0.1334], ["B", 0.9748, 0.4233, 0.1354], ["O", 0.1933, 0.857, 0.7614], ["O", 0.642, 0.0061, 0.5537], ["Zn", 0.749, 0.306, 0.7005], ["B", 0.2673, 0.0694, 0.0358], ["O", 0.49, 0.1305, 0.3688], ["O", 0.562, 0.8583, 0.6614], ["O", 0.9571, 0.0861, 0.0237], ["B", 0.8059, 0.8543, 0.712], ["B", 0.4731, 0.5875, 0.4816], ["B", 0.9119, 0.5962, 0.029], ["O", 0.6358, 0.466, 0.6287], ["B", 0.6634, 0.0794, 0.0845], ["Zn", 0.0184, 0.3482, 0.3351], ["B", 0.154, 0.314, 0.5441], ["O", 0.9703, 0.649, 0.2197], ["B", 0.6685, 0.9643, 0.4531], ["O", 0.6892, 0.3621, 0.0458], ["O", 0.063, 0.4735, 0.1956], ["O", 0.5834, 0.7388, 0.1511], ["B", 0.7345, 0.3243, 0.9465], ["O", 0.2898, 0.0811, 0.7055], ["O", 0.8926, 0.2259, 0.7305], ["B", 0.9462, 0.976, 0.0097], ["O", 0.3729, 0.7925, 0.3413], ["O", 0.4625, 0.5941, 0.8291], ["B", 0.9492, 0.1229, 0.4029], ["B", 0.4716, 0.743, 0.1082], ["O", 0.4388, 0.4785, 0.5049], ["B", 0.5772, 0.9665, 0.637], ["B", 0.7631, 0.6715, 0.7804], ["O", 0.511, 0.2818, 0.0101], ["O", 0.165, 0.3588, 0.9935], ["O", 0.1142, 0.6882, 0.8312], ["Zn", 0.001, 0.5839, 0.7549], ["O", 0.8859, 0.0963, 0.2973], ["O", 0.4178, 0.8601, 0.0946], ["O", 0.6454, 0.8578, 0.4204], ["O", 0.9096, 0.9044, 0.0973], ["B", 0.1678, 0.2476, 0.9655], ["O", 0.7978, 0.6972, 0.2915], ["B", 0.9607, 0.9412, 0.7864], ["O", 0.3821, 0.9758, 0.4178], ["O", 0.6964, 0.3635, 0.8436], ["O", 0.065, 0.4515, 0.8366], ["O", 0.9378, 0.4794, 0.3853], ["Zn", 0.667, 0.7986, 0.2744], ["B", 0.4144, 0.6945, 0.3034], ["O", 0.8486, 0.6, 0.7851], ["O", 0.746, 0.5957, 0.5176], ["Zn", 0.8603, 0.1995, 0.1224], ["Zn", 0.928, 0.1628, 0.8785], ["Zn", 0.4126, 0.02, 0.8077], ["O", 0.6772, 0.5033, 0.2499], ["O", 0.2227, 0.176, 0.0403], ["O", 0.5295, 0.0566, 0.6952], ["Zn", 0.0952, 0.65, 0.4516], ["Zn", 0.5609, 0.3623, 0.5234], ["O", 0.3837, 0.8556, 0.8158], ["O", 0.6568, 0.6492, 0.7546], ["O", 0.5572, 0.3555, 0.1871], ["O", 0.1608, 0.6204, 0.2829], ["O", 0.1827, 0.7441, 0.018], ["O", 0.1723, 0.3779, 0.4479], ["Zn", 0.6753, 0.5993, 0.1074], ["O", 0.7827, 0.7894, 0.807], ["Zn", 0.2868, 0.4751, 0.4739], ["Zn", 0.2392, 0.6601, 0.1471], ["O", 0.9494, 0.3204, 0.1746], ["B", 0.3505, 0.8669, 0.4239], ["B", 0.9106, 0.6998, 0.3034], ["O", 0.7908, 0.8096, 0.6087], ["O", 0.0018, 0.8337, 0.7442], ["O", 0.4159, 0.2102, 0.6207], ["Zn", 0.5, 0.7151, 0.7256], ["O", 0.336, 0.0393, 0.1284], ["O", 0.7853, 0.9306, 0.2448], ["B", 0.1292, 0.4538, 0.9342], ["O", 0.4825, 0.9708, 0.2479], ["B", 0.1168, 0.6628, 0.9563], ["O", 0.067, 0.3458, 0.6065], ["B", 0.2995, 0.8158, 0.7498], ["O", 0.5027, 0.6658, 0.556], ["O", 0.7185, 0.0453, 0.3863], ["O", 0.243, 0.9955, 0.9517], ["O", 0.6082, 0.2334, 0.6252], ["O", 0.9956, 0.6642, 0.9868], ["O", 0.5702, 0.0872, 0.0185], ["O", 0.8489, 0.959, 0.733], ["Zn", 0.0349, 0.3124, 0.7573]]}, "run_times": ["r²SCAN and HSE06 on the channel's crystal in our DFT code (8 atoms): 8 s on 16 vCPUs (Intel Xeon).", "melt, quench and vibrations of the glass with PET-MAD, 6 runs (138 atoms): 1,757 to 4,021 s each on 4 vCPUs (AMD EPYC, Intel Xeon).", "r²SCAN relaxation of the glass in our DFT code, 6 runs (138 atoms): 434 to 750 s each on 16 vCPUs (Intel Xeon).", "levels of the glass in our DFT code, once with HSE06 and twice with dielectric-dependent PBE0, 6 runs (138 atoms): 511 to 1,264 s each on 16 vCPUs (Intel Xeon).", "melt and quench of the insulator on the channel with PET-MAD, 10 runs (302 atoms): 878 to 2,136 s each on 16 vCPUs (AMD EPYC, Intel Xeon).", "r²SCAN relaxation of the stack in our DFT code, 10 runs (398 atoms): 203 to 544 s each on 16 vCPUs (Intel Xeon)."]}